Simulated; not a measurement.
{"formula": "AuInSnS3", "space_group": "Cmcm", "property": "quasiparticle band gap", "method": {"name": "G₀W₀ from r²SCAN, without phonons or spin–orbit coupling, but for the values that name the coupling", "program": "dft", "known_error": "In our tests on 16 compounds of silver, whose filled d levels lie near the valence top, G₀W₀ from r²SCAN was 0.2 eV narrower than the measured gap on average."}, "notes": ["For the gap with spin–orbit coupling, each band edge is moved as the coupling moves it in r²SCAN.", "The DFT code gives the quasiparticle levels, and our own scripts extrapolate them in plane waves and k-points and interpolate them onto a denser mesh of k-points.", "Coordinates of k are in the reciprocal axes of the conventional cell."], "structure": {"cell": {"a": 3.842, "b": 14.207, "c": 10.196}, "sites": [["Au", "4c", 0, 0.3435, 0.25], ["In", "4a", 0, 0, 0], ["Sn", "4c", 0, 0.6844, 0.25], ["S", "4c", 0, 0.0548, 0.25], ["S", "8f", 0, 0.3747, 0.0248]], "relaxed_in": "r²SCAN", "starting_structure": "a calculated one from the Open Quantum Materials Database"}, "values": {"band_gap_eV": 1.42, "gap_type": "indirect", "valence_top_at": "near k = (0, 0, 0.33)", "conduction_bottom_at": "Γ", "least_direct_gap_eV": 1.5, "least_direct_gap_at": "Γ", "numerical_error_eV": 0.06, "quasiparticle_weight_at_valence_top": 0.77, "quasiparticle_weight_at_conduction_bottom": 0.79, "gap_between_the_same_states_in_r²SCAN_eV": 0.96, "gap_between_the_same_states_with_bare_exchange_eV": 5.8, "band_gap_with_spin_orbit_eV": 1.38, "least_direct_gap_with_spin_orbit_eV": 1.46}, "ground_state": {"method": "r²SCAN", "program": "dft", "energy_above_hull_meV_per_atom": 23, "band_gap_eV": 0.96, "band_gap_with_spin_orbit_eV": 0.91, "magnetic_order": "none"}, "notes_on_the_results": {"notes": ["At their nearest, the two edges' k-points lie 0.21 Å⁻¹ apart.", "On 48 k-points, with the screening and the empty bands cut off at 100 eV, G₀W₀'s gap is an unconverged 1.22 eV. Extrapolating the mesh, from 24 and 48 points, changes that by +0.01 eV. Extrapolating the basis, by runs with harder PAW files and cutoffs of up to 260 eV on a coarser mesh, and by a remainder that is fitted to higher cutoffs in small cells, changes it by +0.19 eV. An edge lies between the mesh's points, where the correction is interpolated. The numerical error is about ±0.06 eV, mostly from the basis."]}, "run_times": {"this_property": ["G₀W₀@r²SCAN quasiparticle energies with their ground state, 3 runs (12 atoms): from 18 s (24 k-points, 696 bands, 100 eV screening cutoff) to 58 s (3 k-points, 2,729 bands, 260 eV screening cutoff) on 16 vCPUs, summing to 1.8 min.", "G₀W₀@r²SCAN quasiparticle energies with their ground state, 3 runs (12 atoms, 3 k-points): from 21 s (696 bands, 100 eV screening cutoff) to 63 s (1,419 bands, 165 eV screening cutoff) on 4 vCPUs (Intel Xeon), summing to 1.9 min.", "r²SCAN single point with band energies, 2 runs (12 atoms, 96 k-points): 20 s (bands at 11 k-points) and 23 s (bands at 1 k-point) on 4 vCPUs (Intel Xeon).", "r²SCAN+SOC single point with band energies (12 atoms, 81 k-points, with a search for the band edges over many further k-points): 18 s on 16 vCPUs (Intel Xeon).", "Together these used 43 vCPU-minutes."]}}